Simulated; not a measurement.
{"material": "amorphous SiO₂/largely crystalline HfO₂ with an oxide layer of 50% Ga and 50% Ta", "family": "dipole layers between amorphous silica and largely crystalline hafnia", "design": {"dopant": "Ta", "codopant": "Ga", "share": 50}, "added_cations_1e14_per_cm2": {"Ga": 3.63, "Ta": 3.63}, "method": "Learned potentials made this structure. NEP89 quenched the two films, and PET-MAD relaxed them, and then, with every mass set to 25 u, melted the middle of the stack at 5000 K, held it at 3200 K for 4.5 ps, cooled it to 1400 K in 9 ps and then to 100 K, and relaxed it. r²SCAN at 500 eV (PAW, Γ point, dipole correction) then relaxed it for up to 12 steps, towards 0.12 eV/Å. Atoms tagged 0 stayed where the potentials put them, and those tagged 2 moved as one body. The undoped stacks' and crystalline oxides' values were calculated beforehand in the DFT code, with the same PAW files. A threshold shift is the vacuum step of a blank, which is the same stack with a layer of HfO₂, less this stack's.", "check_against_measurements": "This method missed its check: for six elements, differences between mean shifts were 0.32 V off, where 0.25 was allowed and predicting no change gives 0.44. That supports a large change's direction, and not its size. The other quantities are unchecked. No measured shift was compared for Ga.", "limits": "There is no silicon channel, gate metal or fixed charge, and the layer was put at the interface by hand. The potentials have no explicit long-range electrostatics. PET-MAD's energies favour large dipoles more than r²SCAN's do, so it probably exaggerates differences between layers. The slab's free faces can set its gap. The melt's height is fixed by an assumed volume for each oxide, which the added thickness mostly repeats.", "note": "This is one small glass. Its step scatters from glass to glass by 0.6 to 1.2 V, depending on the layer, so only the mean of many is a prediction. A state's shares are as the DFT code divides it among the atoms, and another division would give other shares.", "zero_of_the_shifts": "The blank only adds HfO₂ to HfO₂, which should shift nothing, yet its vacuum step lies 0.26 ± 0.05 V from that of the stack with no layer, for an unknown cause. So the zero of these shifts is unsure by about that much, and those from the blank were mostly more negative than the measured ones.", "threshold_shift_of_all_cells_V": {"mean": 0.022, "standard_error": 0.058, "cells": 127, "mean_from_the_stack_with_no_layer": 0.29}, "r2SCAN": {"vacuum_step_hafnia_less_silica_eV": -2.266, "slab_gap_eV": 4.055, "highest_filled_state_shares": {"O": 0.95, "Si": 0.0, "Hf": 0.03, "Ga": 0.0, "Ta": 0.01}, "lowest_empty_state_shares": {"O": 0.4, "Si": 0.0, "Hf": 0.47, "Ga": 0.02, "Ta": 0.12}, "threshold_shift_V": 0.267, "largest_force_left_eV_per_angstrom": 0.112, "dopants": {"Ga": {"effective_coordination_number": 4.01, "oxygen_bond_angstrom": 1.861, "share_of_its_oxygens_on_Si": 0.07, "share_of_its_oxygens_on_Hf": 0.5}, "Ta": {"effective_coordination_number": 4.26, "oxygen_bond_angstrom": 1.888, "share_of_its_oxygens_on_Si": 0.06, "share_of_its_oxygens_on_Hf": 0.59}}, "Si_O_Si_bridges": 47, "oxygens_on_one_Si": 2, "O_O_bonds": 0}, "HSE06_on_that_structure": {"vacuum_step_hafnia_less_silica_eV": -2.362, "slab_gap_eV": 5.122}, "structure_from_the_learned_potentials": {"cell_angstrom": [10.5, 10.5, 29.0], "elements": "O O O O Si O O Si O O O Si O O Si O O Si O O O O O O O O O O Si O Si O Si O O Si O Si O O O O Si O Si O O Si O O Si Si Si O O Si O O O O O Si Si O Si Si O Si Si Si O O O O O O O O O O O Hf Hf O Hf Hf O O O O O O O O O O O O O Hf O Hf O Hf O O O Hf O O O O Hf O O O O O Hf O Hf O Hf Hf Hf Hf Hf Hf Hf Hf O O O Hf Hf O O Hf O O O Hf O Hf O Ga O Ta O Ta Ta O Ga O O O O Ga O O O Ta O O O O Ga O", "tags": "101111010100111100110011010010011000100010010101010101110000000101001001112111112221212111222121222222121211122211112212112111112122122222221112111111111111111111111111", "positions_angstrom": [[1.295, 1.962, 9.768], [8.316, 8.392, 5.313], [4.755, 4.491, 12.063], [1.142, 0.437, 11.872], [1.413, 1.968, 11.404], [8.723, 4.72, 12.05], [6.318, 6.711, 5.135], [4.13, 1.244, 11.969], [1.421, 1.264, 5.388], [6.607, 0.65, 9.953], [6.534, 1.057, 5.813], [5.37, 5.598, 5.826], [4.883, 9.063, 10.058], [4.385, 5.123, 9.463], [8.571, 8.861, 11.366], [0.238, 2.956, 11.937], [9.181, 1.003, 5.455], [1.27, 0.757, 8.685], [7.792, 10.119, 12.049], [8.228, 2.136, 11.553], [0.269, 9.429, 5.589], [5.67, 9.144, 5.621], [8.121, 7.433, 12.013], [3.218, 7.403, 9.0], [2.613, 5.385, 7.429], [6.649, 5.672, 10.735], [7.86, 4.992, 7.991], [8.038, 2.604, 7.171], [5.057, 5.547, 10.878], [3.978, 0.631, 5.589], [2.709, 4.539, 6.045], [9.115, 6.178, 9.93], [3.671, 8.06, 10.431], [3.137, 3.019, 6.342], [5.168, 0.045, 7.887], [8.206, 8.943, 8.213], [1.082, 9.863, 9.462], [0.126, 0.5, 5.972], [1.202, 4.577, 5.453], [2.591, 0.856, 7.759], [3.745, 0.033, 12.934], [9.595, 8.329, 7.635], [6.825, 8.054, 5.896], [4.351, 6.923, 11.363], [2.78, 1.459, 6.258], [4.051, 0.906, 10.337], [8.992, 4.563, 5.651], [8.144, 6.013, 11.24], [10.44, 6.802, 5.661], [3.446, 3.764, 16.397], [10.389, 5.257, 6.134], [1.075, 9.545, 11.056], [3.793, 6.082, 8.27], [10.186, 8.868, 11.512], [9.399, 3.621, 9.744], [7.092, 0.995, 11.471], [3.939, 5.173, 5.158], [8.042, 10.459, 7.648], [7.034, 8.044, 7.525], [0.086, 0.824, 7.584], [4.993, 6.322, 7.227], [9.786, 8.22, 6.019], [7.77, 4.099, 6.641], [8.17, 8.881, 9.798], [9.235, 4.966, 8.86], [5.162, 0.06, 9.498], [6.305, 4.276, 5.983], [5.329, 0.082, 6.264], [9.274, 3.347, 11.346], [7.97, 1.132, 6.536], [10.423, 5.112, 7.768], [2.378, 8.599, 11.242], [6.727, 7.134, 16.516], [7.209, 0.037, 19.914], [5.726, 7.054, 23.811], [9.874, 7.08, 20.248], [4.663, 3.609, 20.221], [7.558, 5.254, 18.211], [4.638, 10.48, 20.158], [7.554, 1.808, 18.236], [8.489, 1.802, 22.049], [1.769, 8.799, 23.438], [4.355, 0.051, 22.338], [4.732, 1.844, 18.321], [9.603, 3.552, 22.338], [6.125, 5.217, 19.754], [5.767, 5.297, 21.855], [9.911, 3.537, 20.169], [4.626, 7.129, 19.916], [3.659, 6.799, 16.738], [8.168, 7.048, 23.864], [2.916, 0.05, 23.862], [3.24, 5.301, 22.05], [5.062, 9.245, 17.944], [0.476, 7.052, 23.81], [1.989, 0.04, 19.845], [5.726, 3.55, 23.813], [0.518, 8.798, 21.853], [2.917, 3.55, 23.865], [1.768, 5.3, 23.437], [8.168, 0.05, 23.862], [7.021, 8.799, 23.439], [10.429, 0.026, 16.503], [1.769, 1.798, 23.438], [9.99, 5.359, 18.316], [0.517, 5.301, 21.851], [2.172, 1.816, 18.007], [0.773, 8.855, 19.755], [0.707, 7.038, 16.12], [3.24, 1.801, 22.049], [8.491, 8.799, 22.049], [8.488, 5.301, 22.048], [8.65, 6.95, 18.631], [2.344, 5.332, 18.3], [1.409, 1.879, 14.96], [7.167, 6.997, 20.056], [8.167, 3.552, 23.865], [5.767, 1.792, 21.856], [1.984, 5.431, 16.176], [0.516, 1.791, 21.854], [3.472, 3.521, 18.485], [7.234, 3.525, 19.996], [7.019, 1.798, 23.44], [6.081, 8.82, 19.784], [3.497, 0.197, 18.351], [0.826, 5.283, 19.767], [0.882, 1.784, 19.789], [8.678, 3.555, 18.433], [4.354, 3.551, 22.342], [6.143, 1.784, 19.76], [2.917, 7.05, 23.863], [5.768, 8.798, 21.855], [1.96, 3.508, 19.95], [9.605, 0.051, 22.336], [7.02, 5.3, 23.44], [3.24, 8.8, 22.048], [0.476, 3.552, 23.807], [4.355, 7.052, 22.339], [5.727, 0.051, 23.811], [0.476, 0.05, 23.81], [7.58, 8.722, 18.338], [8.614, 0.069, 18.252], [2.601, 5.176, 14.262], [9.605, 7.051, 22.336], [0.857, 3.893, 16.639], [3.295, 6.997, 18.601], [2.054, 9.144, 14.979], [0.169, 2.153, 16.359], [10.071, 1.821, 18.276], [4.218, 4.336, 13.853], [6.294, 8.963, 16.471], [9.008, 2.892, 16.249], [3.689, 9.904, 14.604], [7.637, 10.224, 16.386], [1.881, 7.161, 19.86], [3.676, 0.465, 16.19], [2.221, 8.942, 17.89], [3.116, 2.109, 15.592], [5.491, 5.179, 14.87], [5.245, 9.02, 14.966], [5.025, 4.957, 18.089], [0.974, 8.883, 16.43], [5.744, 1.543, 12.205], [9.897, 10.495, 20.099], [4.274, 2.536, 14.205], [2.894, 2.378, 11.964], [5.323, 5.912, 16.52], [10.08, 8.56, 18.113]]}, "structure_after_r2SCAN": {"cell_angstrom": [10.5, 10.5, 29.0], "elements": "O O O O Si O O Si O O O Si O O Si O O Si O O O O O O O O O O Si O Si O Si O O Si O Si O O O O Si O Si O O Si O O Si Si Si O O Si O O O O O Si Si O Si Si O Si Si Si O O O O O O O O O O O Hf Hf O Hf Hf O O O O O O O O O O O O O Hf O Hf O Hf O O O Hf O O O O Hf O O O O O Hf O Hf O Hf Hf Hf Hf Hf Hf Hf Hf O O O Hf Hf O O Hf O O O Hf O Hf O Ga O Ta O Ta Ta O Ga O O O O Ga O O O Ta O O O O Ga O", "tags": "101111010100111100110011010010011000100010010101010101110000000101001001112111112221212111222121222222121211122211112212112111112122122222221112111111111111111111111111", "positions_angstrom": [[1.29, 1.954, 9.777], [8.316, 8.392, 5.313], [4.777, 4.458, 12.031], [1.146, 0.422, 11.874], [1.41, 1.955, 11.407], [8.731, 4.727, 12.059], [6.318, 6.711, 5.135], [4.138, 1.223, 11.969], [1.421, 1.264, 5.388], [6.615, 0.648, 9.957], [6.534, 1.057, 5.813], [5.37, 5.598, 5.826], [4.902, 9.06, 10.066], [4.389, 5.114, 9.455], [8.585, 8.86, 11.359], [0.236, 2.947, 11.94], [9.181, 1.003, 5.455], [1.27, 0.757, 8.685], [7.817, 10.121, 12.052], [8.219, 2.148, 11.559], [0.269, 9.429, 5.589], [5.67, 9.144, 5.621], [8.134, 7.435, 12.018], [3.231, 7.405, 9.004], [2.613, 5.385, 7.429], [6.662, 5.679, 10.726], [7.86, 4.992, 7.991], [8.038, 2.604, 7.171], [5.071, 5.536, 10.861], [3.978, 0.631, 5.589], [2.709, 4.539, 6.045], [9.126, 6.181, 9.931], [3.69, 8.053, 10.43], [3.137, 3.019, 6.342], [5.168, 0.045, 7.887], [8.206, 8.943, 8.213], [1.1, 9.863, 9.465], [0.126, 0.5, 5.972], [1.202, 4.577, 5.453], [2.591, 0.856, 7.759], [3.756, -0.003, 12.923], [9.595, 8.329, 7.635], [6.825, 8.054, 5.896], [4.37, 6.91, 11.358], [2.78, 1.459, 6.258], [4.058, 0.894, 10.34], [8.992, 4.563, 5.651], [8.156, 6.017, 11.234], [10.44, 6.802, 5.661], [3.478, 3.695, 16.397], [10.389, 5.257, 6.134], [1.093, 9.532, 11.051], [3.793, 6.082, 8.27], [10.2, 8.859, 11.508], [9.393, 3.627, 9.753], [7.103, 0.99, 11.471], [3.939, 5.173, 5.158], [8.042, 10.459, 7.648], [7.034, 8.044, 7.525], [0.086, 0.824, 7.584], [4.993, 6.322, 7.227], [9.786, 8.22, 6.019], [7.77, 4.099, 6.641], [8.178, 8.882, 9.8], [9.235, 4.966, 8.86], [5.172, 0.056, 9.496], [6.305, 4.276, 5.983], [5.329, 0.082, 6.264], [9.271, 3.35, 11.35], [7.97, 1.132, 6.536], [10.423, 5.112, 7.768], [2.395, 8.588, 11.246], [6.751, 7.057, 16.507], [7.261, -0.027, 19.896], [5.774, 6.99, 23.791], [9.924, 7.017, 20.229], [4.714, 3.554, 20.205], [7.597, 5.194, 18.195], [4.689, 10.408, 20.141], [7.594, 1.747, 18.223], [8.537, 1.739, 22.029], [1.817, 8.736, 23.417], [4.403, -0.013, 22.318], [4.774, 1.776, 18.319], [9.65, 3.489, 22.318], [6.17, 5.16, 19.734], [5.815, 5.234, 21.835], [9.953, 3.473, 20.15], [4.677, 7.051, 19.902], [3.693, 6.712, 16.719], [8.216, 6.985, 23.843], [2.964, -0.014, 23.842], [3.288, 5.237, 22.03], [5.115, 9.183, 17.921], [0.523, 6.989, 23.789], [2.038, -0.026, 19.833], [5.774, 3.486, 23.793], [0.566, 8.735, 21.832], [2.965, 3.486, 23.845], [1.816, 5.236, 23.417], [8.216, -0.014, 23.841], [7.069, 8.736, 23.418], [10.497, -0.029, 16.519], [1.817, 1.734, 23.417], [10.039, 5.295, 18.3], [0.565, 5.237, 21.831], [2.222, 1.75, 18.006], [0.827, 8.788, 19.733], [0.745, 6.967, 16.116], [3.287, 1.738, 22.029], [8.539, 8.736, 22.028], [8.536, 5.238, 22.027], [8.699, 6.888, 18.616], [2.378, 5.258, 18.288], [1.438, 1.828, 14.923], [7.221, 6.934, 20.044], [8.215, 3.488, 23.845], [5.815, 1.728, 21.835], [2.002, 5.364, 16.158], [0.564, 1.728, 21.833], [3.513, 3.45, 18.476], [7.284, 3.465, 19.979], [7.067, 1.735, 23.419], [6.134, 8.758, 19.764], [3.541, 0.128, 18.329], [0.869, 5.218, 19.749], [0.923, 1.716, 19.761], [8.714, 3.497, 18.419], [4.402, 3.488, 22.321], [6.188, 1.721, 19.74], [2.965, 6.986, 23.843], [5.815, 8.734, 21.835], [2.0, 3.442, 19.941], [9.653, -0.012, 22.316], [7.068, 5.236, 23.419], [3.287, 8.737, 22.028], [0.524, 3.488, 23.787], [4.402, 6.988, 22.318], [5.775, -0.012, 23.791], [0.524, -0.013, 23.789], [7.623, 8.654, 18.321], [8.657, 0.013, 18.224], [2.635, 5.106, 14.255], [9.653, 6.987, 22.316], [0.887, 3.816, 16.636], [3.346, 6.908, 18.583], [2.118, 9.072, 14.979], [0.188, 2.089, 16.318], [10.109, 1.782, 18.25], [4.247, 4.279, 13.82], [6.354, 8.888, 16.45], [9.026, 2.806, 16.199], [3.727, 9.872, 14.592], [7.706, 10.148, 16.38], [1.938, 7.098, 19.844], [3.702, 0.421, 16.18], [2.264, 8.881, 17.866], [3.143, 2.063, 15.567], [5.527, 5.111, 14.84], [5.279, 8.988, 14.97], [5.066, 4.892, 18.071], [1.014, 8.809, 16.408], [5.751, 1.51, 12.215], [9.953, 10.436, 20.071], [4.296, 2.478, 14.18], [2.894, 2.354, 11.972], [5.356, 5.828, 16.489], [10.132, 8.481, 18.094]]}, "run_times": ["melt and quench of 2 cells with the learned potential PET-MAD, 64 runs (168 atoms): 1,980 to 5,431 s each on 4 vCPUs (AMD EPYC, Intel Xeon).", "r²SCAN relaxation, 128 runs (168 atoms): 87 to 1,129 s each on 16 vCPUs (AMD EPYC, Intel Xeon).", "HSE06 single point, 4 runs (168 atoms): 411 to 964 s each on 16 vCPUs (AMD EPYC, Intel Xeon)."]}